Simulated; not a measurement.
{"step": "COH* → OH* + C*", "face": "Pt(111)", "about": "Part of a network of reactions for the thermal atomic layer deposition of Pt on itself. The slab was cut from the crystal at rev-vdW-DF2's lattice (a = 3.954 Å), and is 6.8 Å thick, with its lowest 50% of atoms held. In rev-vdW-DF2's tests of this slab with Cl, CO and an adatom, a finer k-mesh than the energies' moved an energy of adsorption by up to 0.02 eV (1.5%), a wider cell (where the site was the same) by 0.03 eV (1.7%), and more held layers by 0.04 eV (2.7%), where the percentages are of those energies' mean size.", "method": "Plane-wave PAW DFT in our DFT code. rev-vdW-DF2 made the structures and vibrations, from starts that learned potentials proposed, and r²SCAN+rVV10, optB88-vdW and RPBE are single points on those structures. optB88-vdW is close kin to rev-vdW-DF2, so their agreement shows little, and RPBE has no dispersion, so it binds large fragments too weakly. A star marks what is adsorbed. Each fragment is alone in its cell on a clean face, where a film that grows is crowded and rough. Energies are electronic, with no zero-point energy unless they say so. The slab is Pt76, with its lowest 38 atoms held, in a cell of 1.29 nm² by 22.5 Å, with a dipole correction. Its k-mesh is 2×2 shifted for structures and 3×3 shifted for energies, which are extrapolated from a Gaussian smearing of 0.2 eV. Each energy had a search for lower electronic states. rev-vdW-DF2's also tested for a magnet, and the other methods have spin only where it found one. Wavenumbers are with the slab held still, so by the reduced mass the stretch of a bond to one of its atoms is too low, by up to about half where that atom is much the lighter. Reactants and products are each at their lowest found, and apart, from runs that aren't among those timed here. Atoms count as bonded within 1.22 times the sum of their covalent radii plus 0.1 Å, and hollows of different stacking aren't told apart.", "search": "The learned potential PET-MAD began 18 scans and 40 guesses with the bonds half made, and refined the lowest, which it also tried at 24 other places. Another learned potential climbed from 32 copies of the lowest tops. DFT tried 2 of the lowest paths, and a lower one may exist. Moves between sites and conformers are taken to be faster than the step. One calculator jumped between all these structures, which is the likely cause of any warning on its trajectory's energy.", "known_errors": ["Against 15 barriers of small molecules on Ru, Rh, Ir and NiAl, derived from measurements (three are those of functionals that match molecular beams, one of them RPBE), the mean absolute error was 0.41 eV (46% of the mean size) in rev-vdW-DF2, 0.50 (55%) in r²SCAN+rVV10, 0.35 (39%) in optB88-vdW and 0.16 (18%) in RPBE. On average rev-vdW-DF2 put the 7 from the gas 0.56 eV (77%) too low, the 5 splittings on the surface 0.29 eV (31%) too low and the 3 recombinations 0.28 eV (22%) too high. In rev-vdW-DF2, 29 differences between them of over 0.2 eV (0.87 on average) were 58% off, and 86% had the right sign. So rev-vdW-DF2 missed our pass mark (0.2 eV and 25%, with differences under 50% off and 85% right in sign). RPBE met it. Trends between faces are barely tested. No measured case had a halogen, a precursor or a large ligand, or was on Mo or a silicide.", "A random 162 steps were searched again on PET-MAD alone, about three times as hard and from another seed. In rev-vdW-DF2 its top was over 0.1 eV lower (about 14% of a typical barrier) in 24, and that much higher in 11. Only 10 of the lower ones were converged saddles that lead to the products, and those were at most 0.5 eV lower.", "As a test of the program alone, VASP made r²SCAN+rVV10 single points on the same structures for 1099 steps of smaller fragments without spin. Its barriers differed from our DFT code's by a mean 0.004 eV (0.6% of their mean size), and by at most 0.03."], "outcome": "The top is a saddle that was converged on DFT's forces, with a negative curvature along its mode. DFT relaxations from its two sides gave the structures before and after it. Those could stop at 0.05 eV/Å, so either may be a shelf and no true minimum.", "top_above_the_reactants_eV": {"rev-vdW-DF2": 2.0, "r²SCAN+rVV10": 1.95, "optB88-vdW": 2.02, "RPBE": 2.16, "range": "0.21 eV, 10% of their mean size (0.07 eV without RPBE)"}, "reaction_energy_eV": {"rev-vdW-DF2": 1.29, "r²SCAN+rVV10": 1.1, "optB88-vdW": 1.31, "RPBE": 1.55, "range": "0.45 eV, 34% of their mean size (0.21 eV without RPBE)", "signs": "agree"}, "rates": {"about": "By transition-state theory, at kT/h over the highest in free energy of the top and the two sides, with no tunnelling, diffusion or count of equivalent paths. Where two fragments meet, a constant is per site, and is to be multiplied by both coverages. The adsorbate's atoms vibrate harmonically on a rigid slab, with imaginary modes and those under 50 cm⁻¹ raised to that, which understates the entropy of what is loosely bound.", "°C": [200, 300, 400], "forward": {"rev-vdW-DF2_zero_point_change_to_the_top_eV": -0.05, "rev-vdW-DF2_prefactor_over_the_top_at_300_°C_per_s": "4.4e+12", "log10_rate_constant_per_s": {"rev-vdW-DF2": [-8.2, -4.6, -2.0], "r²SCAN+rVV10": [-7.6, -4.1, -1.5], "optB88-vdW": [-8.4, -4.7, -2.1], "RPBE": [-9.8, -5.9, -3.1], "range": [2.2, 1.8, 1.6], "range_without_RPBE": [0.8, 0.6, 0.6]}}, "backward": {"rev-vdW-DF2_zero_point_change_to_the_top_eV": -0.03, "rev-vdW-DF2_prefactor_over_the_top_at_300_°C_per_s": "1.1e+13", "log10_rate_constant_per_s": {"rev-vdW-DF2": [5.7, 7.0, 7.9], "r²SCAN+rVV10": [4.3, 5.8, 6.9], "optB88-vdW": [5.7, 7.0, 8.0], "RPBE": [6.8, 7.9, 8.7], "range": [2.5, 2.1, 1.8], "range_without_RPBE": [1.4, 1.2, 1.1]}}}, "in_rev-vdW-DF2": {"apart": {"COH*": "C to 3 Pt", "C*": "C to 3 Pt", "OH*": "O to 2 Pt"}, "along_the_path": {"before": {"eV_against_the_top_on_the_structures_mesh": -1.99, "parting_C1–O2_Å": 1.33, "bonded": "C to 3 Pt"}, "top": {"eV_against_the_top_on_the_structures_mesh": 0.0, "parting_C1–O2_Å": 2.21, "bonded": "C to 3 Pt; O to 1 Pt"}, "after": {"eV_against_the_top_on_the_structures_mesh": -0.54, "parting_C1–O2_Å": 3.39, "bonded": "C to 3 Pt; O to 2 Pt"}}, "at_the_top": {"bonds_to_the_slab_Å": {"C1–Pt(s)": [1.88, 1.88, 1.97], "O2–Pt(s)": [2.09]}, "own_bonds_Å": {"O2–H3": 0.98}, "bader_charge_e": -0.48, "bader_charges_e": {"C1": -0.16, "O2": -0.85, "H3": 0.53}, "work_function_eV": {"clean": 5.95, "with_it": 5.97}, "d_band_centre_of_the_bonded_atoms_when_clean_eV": -2.18, "largest_move_of_a_slab_atom_Å": 0.31, "wavenumbers_cm-1": "163i 110 335 358 422 604 705 896 3600", "structure_Å": "C1 0.00 0.00 0.71; O2 -1.01 1.24 2.23; H3 -0.28 1.83 2.52; Pt(s) -0.75 -1.62 0.11; Pt(s) -1.12 1.52 0.17; Pt(s) 1.77 0.25 0.11"}}, "run_times": ["a search for a fragment's poses with the learned potential PET-MAD (79 atoms): 203 s on 16 vCPUs (AMD EPYC).", "a search for a step's saddles with the learned potential PET-MAD (79 atoms): 1,260 s on 16 vCPUs (Intel Xeon).", "rev-vdW-DF2 search for a saddle and its ends in our DFT code, with the learned potential PET-MAD choosing the steps (79 atoms): 874 s on 16 vCPUs (AMD EPYC).", "rev-vdW-DF2 relaxation of a slab in our DFT code (76 atoms): 85 s on 16 vCPUs (Intel Xeon).", "rev-vdW-DF2 single point on a slab in our DFT code, with a search for lower electronic states, 3 runs (76 to 79 atoms): 46 to 482 s each on 16 vCPUs (AMD EPYC, Intel Xeon).", "r²SCAN+rVV10 single point on a slab in our DFT code, with a search for lower electronic states, 2 runs (76 to 79 atoms): 208 to 594 s each on 16 vCPUs (AMD EPYC, Intel Xeon).", "optB88-vdW single point on a slab in our DFT code, with a search for lower electronic states, 2 runs (76 to 79 atoms): 71 to 289 s each on 16 vCPUs (AMD EPYC, Intel Xeon).", "RPBE single point on a slab in our DFT code, with a search for lower electronic states, 2 runs (76 to 79 atoms): 58 to 78 s each on 16 vCPUs (AMD EPYC).", "searches for saddles and their ends with a learned potential, and not DFT (79 atoms): 34 s on one shared H100.", "rev-vdW-DF2 force constants of an adsorbate by finite differences in our DFT code (79 atoms): 1,102 s on 16 vCPUs (Intel Xeon)."]}